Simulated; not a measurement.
{"formula": "Cs2CdGe3S8", "space_group": "P2_12_12_1", "property": "an insulator's band gap by Slater's half-occupation idea, a semilocal stand-in for GW", "method": {"name": "the DFT-1/2 method, starting from the crystal as relaxed in r²SCAN+rVV10", "program": "VASP 6.6.1; Quantum ESPRESSO 7.5 for the free atoms' tabulated potentials", "run_in": "PBEsol-1/2", "in_general": "Ferreira, Marques and Teles's method (2008) adds to PBEsol the change in an atom's potential on losing half an electron, cut off to give the widest gap. It is self-consistent, without spin–orbit coupling. Against Tran and Blaha's measured gaps (2017), ours average 0.3 eV too wide for 32 semiconductors (at worst 1.0), and too narrow for five wide-gap oxides (0.5), seven wide-gap halides (1.0), and copper(I) oxide and halides (0.9). Quantum ESPRESSO's atomic code gives that change in the potential, and VASP the levels. Our own scripts trim the change, add it to the PAW data, choose the shells and radii, and find the band edges.", "caveats": ["Its base functional and its rule for d shells were kept here partly because the alternatives overshot measured gaps further, and this crystal may have been among those compared."]}, "caution": "Some of these results are doubtful; see the notes after them.", "values": {"band_gap_in_PBEsol-1/2_in_eV": 2.93, "excess_of_the_least_direct_gap_over_the_band_gap_in_PBEsol-1/2_in_eV": 0.01}, "structure": {"cell": {"a": 7.422, "b": 12.317, "c": 17.122}, "sites": [["Cs", "4a", 0.2314, 0.1901, 0.3485], ["Cs", "4a", 0.2466, 0.1273, 0.9469], ["Cd", "4a", 0.026, 1, 0.6527], ["Ge", "4a", 0.0258, 0.5291, 0.3455], ["Ge", "4a", 0.2339, 0.5503, 0.6762], ["Ge", "4a", 0.2398, 0.5582, 0.017], ["S", "4a", 0.0025, 0.1216, 0.7713], ["S", "4a", 0.0056, 0.4186, 0.2383], ["S", "4a", 0.0088, 0.1201, 0.5319], ["S", "4a", 0.0095, 0.4094, 0.4477], ["S", "4a", 0.2137, 0.1309, 0.1506], ["S", "4a", 0.2153, 0.3744, 0.6377], ["S", "4a", 0.2317, 0.382, 0.0539], ["S", "4a", 0.2369, 0.3696, 0.8428]], "relaxed_in": "r²SCAN+rVV10", "starting_structure": "a measured one from the Crystallography Open Database"}, "notes_on_the_results": {"notes": ["Band gap in PBEsol-1/2, by VASP, on the structure that r²SCAN+rVV10 gave: 2.93 eV, indirect, from Γ to the zone-boundary point k = (0, 0.5, 0). At their nearest, the two edges' k-points lie 0.26 Å⁻¹ apart. The least direct gap is 2.95 eV, at a point near k = (0, 0.33, 0). Here k is in the reciprocal axes of the conventional cell.", "In plain PBEsol, the valence top's projection on the atoms' orbitals is 91% S p. Half an electron was taken from S 3p.", "The radius was scanned on a coarser k-mesh, where plain PBEsol gives a gap of 2.28 eV. With S 3p's potential cut off at 1.57, 1.83 and 2.14 Å, the gap is 2.89, 2.94 and 2.78 eV, so 1.76 Å was taken, at the peak of a curve through those.", "With the correction, the projection is 89% S p at the valence top, and 46% S p and 39% Ge s at the conduction bottom. Both edges have much S p in them. The correction lowers all of a shell's orbitals alike, so the method is unreliable for such a gap.", "Band gap in r²SCAN+rVV10 itself, by our DFT code in the ground state: 2.69 eV, direct, at a point near k = (0, 0.22, 0)."], "on_the_method": {"caveats": ["With the correction, the projection is 89% S p at the valence top, and 46% S p and 39% Ge s at the conduction bottom. Both edges have much S p in them. The correction lowers all of a shell's orbitals alike, so the method is unreliable for such a gap."]}}, "run_times": {"this_calculation": ["VASP, PBEsol-1/2 ground state and band-edge search, with the coarser runs that choose the correction (56 atoms, 8 k-points): 76 min on 60 vCPUs (Intel Xeon)."]}}